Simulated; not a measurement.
{"formula": "Mg3Ag2Zn", "space_group": "P4/mmm", "property": "relaxed structure and formation energy", "method": {"name": "r²SCAN", "program": "dft", "known_error": "On alloys and other crystals with few anions or none in our tests, it missed measured formation enthalpies by 0.05 eV per atom and volumes by 1.5% on average. Its competing phases and elements may have used any of our builds. Put on one zero, their energies agreed within 0.13 meV per atom in nine of ten, but about one magnetic run in fifty ended in another state."}, "notes": ["The hull is built from a list of measured and predicted phases of these elements, in the same method. Most of those were relaxed by a learned potential and then loosely by DFT, which in a few left the potential's cell as it was.", "In our tests the cohesive energies of 22 transition metals missed by 0.4 eV per atom on average, and a compound carries its elements' errors in proportion.", "The states at the Fermi level are averaged over about 0.1 eV.", "A label such as Mg1 counts that element's sites, in the structure's order.", "The formation energy is relative to hcp Mg, fcc Ag and hcp Zn."], "structure": {"cell": {"a": 3.307, "c": 9.761}, "sites": [["Mg", "1a", 0, 0, 0], ["Mg", "2g", 0, 0, 0.3348], ["Ag", "2h", 0.5, 0.5, 0.1686], ["Zn", "1d", 0.5, 0.5, 0.5]], "relaxed_in": "r²SCAN", "before_relaxation": {"source": "a calculated one from the Alexandria database", "space_group": "P4/mmm", "cell": {"a": 3.215, "c": 10.615}, "sites": [["Mg", "1a", 0, 0, 0], ["Mg", "2g", 0, 0, 0.3335], ["Ag", "2h", 0.5, 0.5, 0.1667], ["Zn", "1d", 0.5, 0.5, 0.5]]}}, "values": {"formation_energy_eV_per_atom": -0.167, "energy_above_hull_meV_per_atom": 20, "cohesive_energy_eV_per_atom": 2.22, "band_gap_eV": 0.0, "states_at_fermi_level_per_eV_per_atom": 0.28, "unenhanced_sommerfeld_coefficient_mJ_per_K2_per_mol_of_atoms": 0.65, "density_g_per_cm3": 5.51, "volume_Å3_per_atom": 17.79, "magnetic_order": "none", "dimensions_of_bonding": 3, "is_polar": false, "nearest_neighbours_Å": {"Mg–Zn": 2.84, "Mg–Ag": 2.85}, "neighbours": {"Mg1": "8 Ag at 2.86 Å and 6 Mg (2 at 3.27 and 4 at 3.31 Å)", "Mg2": "4 Zn at 2.84 Å, 4 Ag at 2.85 Å and 6 Mg (1 at 3.22, 1 at 3.27 and 4 at 3.31 Å)", "Ag": "8 Mg (4 at 2.85 and 4 at 2.86 Å), 1 Zn at 3.24 Å and 5 Ag (1 at 3.29 and 4 at 3.31 Å)", "Zn": "8 Mg at 2.84 Å, 2 Ag at 3.24 Å and 4 Zn at 3.31 Å"}, "lowest_mixture_of_other_formulas": [{"formula": "MgAg", "space_group": "Pm-3m", "share_of_atoms": 0.5, "formation_energy_eV_per_atom": -0.211, "structure_is_from": "the Materials Project"}, {"formula": "Mg2Ag", "space_group": "Fd-3m", "share_of_atoms": 0.25, "formation_energy_eV_per_atom": -0.16, "structure_is_from": "Alexandria"}, {"formula": "MgZn2", "space_group": "P6_3/mmc", "share_of_atoms": 0.25, "formation_energy_eV_per_atom": -0.165, "structure_is_from": "the Materials Project"}], "energy_above_that_mixture_meV_per_atom": 20}, "notes_on_the_results": {"notes": ["DFT reaches this structure both by itself and after a learned potential has taken the relaxation's first steps. No distortion of lower symmetry was looked for, except any that an order of spins or orbitals brings, so the crystal may be unstable against one.", "Another structure of this formula, one from Alexandria in space group Cmmm, is level with the crystal, and has nearly the same volume.", "No lower state came from starting with parallel spins."]}, "run_times": {"relaxation_and_ground_state": ["The learned potential PET-MAD, first guess at the structure, which DFT may not use (6 atoms): 12 s on 4 vCPUs (AMD EPYC).", "r²SCAN single point, 6 runs (6 atoms): from 7 s (100 k-points, spin-polarised) to 12 s (864 k-points) on 4 vCPUs (AMD EPYC), summing to 54 s.", "r²SCAN relaxation, 3 runs (6 atoms): from 10 s (128 k-points, 5 steps) to 18 s (384 k-points, 7 steps) on 4 vCPUs (AMD EPYC), summing to 40 s.", "r²SCAN relaxation (6 atoms, 864 k-points, 7 steps): 14 s on 16 vCPUs (AMD EPYC).", "r²SCAN single point with band energies (6 atoms, 392 k-points, bands at 205 k-points): 20 s on 4 vCPUs (AMD EPYC).", "Together these used 12 vCPU-minutes."]}}